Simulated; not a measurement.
{"step": "Al(CH3)3Cl* + CoCl* → Al(CH3)2Cl* + Co(CH3)Cl*", "face": "Co(0001)", "about": "Part of a network of reactions for the thermal atomic layer deposition of Co on itself. The slab was cut from the crystal at rev-vdW-DF2's lattice (a = 2.478, c = 4.003 Å), and is 6.0 Å thick, with its lowest 50% of atoms held. It's a magnet in rev-vdW-DF2, with up to 1.7 μB on an atom, and the learned potentials that proposed its structures take no spin. In rev-vdW-DF2's tests of this slab with Cl, CO and an adatom, a finer k-mesh than the energies' moved an energy of adsorption by up to 0.02 eV (1.2%), a wider cell (where the site was the same) by 0.01 eV (0.7%), and more held layers by 0.02 eV (0.9%), where the percentages are of those energies' mean size. r²SCAN+rVV10 makes the clean slab a stronger magnet than rev-vdW-DF2 does (1.80 μB an atom against 1.67), and can stand apart on it: counted from CH₄ and H₂, it puts a C atom 0.67 eV higher, against at most 0.13 on the pure metals without spin.", "method": "Plane-wave PAW DFT in our DFT code. rev-vdW-DF2 made the structures and vibrations, from starts that learned potentials proposed, and r²SCAN+rVV10, optB88-vdW and RPBE are single points on those structures. optB88-vdW is close kin to rev-vdW-DF2, so their agreement shows little, and RPBE has no dispersion, so it binds large fragments too weakly. A star marks what is adsorbed. Each fragment is alone in its cell on a clean face, where a film that grows is crowded and rough. Energies are electronic, with no zero-point energy unless they say so. The slab is Co64, with its lowest 32 atoms held, in a cell of 0.85 nm² by 22.5 Å, with a dipole correction. Its k-mesh is 2×2 shifted for structures and 3×3 shifted for energies, which are extrapolated from a Gaussian smearing of 0.2 eV. Each energy had a search for lower electronic states. rev-vdW-DF2's also tested for a magnet, and the other methods have spin only where it found one. Wavenumbers are with the slab held still, so by the reduced mass the stretch of a bond to one of its atoms is too low, by up to about half where that atom is much the lighter. Reactants and products are each at their lowest found, and apart, from runs that aren't among those timed here. For a metal complex that any cycle doses, a whole silane, H2, O2, O3 and N2O, that is only among the forms in which it lands from the gas. Atoms count as bonded within 1.22 times the sum of their covalent radii plus 0.1 Å, and hollows of different stacking aren't told apart.", "search": "The learned potential PET-MAD began 36 scans and 80 guesses with the bonds half made, and refined the lowest. Another learned potential climbed from 32 copies of the lowest tops. A second search began from a low pose of Al(CH3)3Cl* that DFT had relaxed. DFT tried 3 of the lowest paths, and a lower one may exist. Moves between sites and conformers are taken to be faster than the step. One calculator jumped between all these structures, which is the likely cause of any warning on its trajectory's energy.", "known_errors": ["Against 15 barriers of small molecules on Ru, Rh, Ir and NiAl, derived from measurements (three are those of functionals that match molecular beams, one of them RPBE), the mean absolute error was 0.41 eV (46% of the mean size) in rev-vdW-DF2, 0.50 (55%) in r²SCAN+rVV10, 0.35 (39%) in optB88-vdW and 0.16 (18%) in RPBE. On average rev-vdW-DF2 put the 7 from the gas 0.56 eV (77%) too low, the 5 splittings on the surface 0.29 eV (31%) too low and the 3 recombinations 0.28 eV (22%) too high. In rev-vdW-DF2, 29 differences between them of over 0.2 eV (0.87 on average) were 58% off, and 86% had the right sign. So rev-vdW-DF2 missed our pass mark (0.2 eV and 25%, with differences under 50% off and 85% right in sign). RPBE met it. Trends between faces are barely tested. No measured case had a halogen, a precursor or a large ligand, or was on Mo or a silicide.", "In all 26 whole reactions that were checked against tabulated enthalpies (of metal halides, carbonyls and RuO₄), all four methods put the way from the gaseous precursor to the film too far uphill, by a mean 1.6 to 1.9 eV a molecule (47% to 57% of the mean size). Their spread doesn't show this error, and how it's shared among the steps is unknown.", "A random 162 steps were searched again on PET-MAD alone, about three times as hard and from another seed. In rev-vdW-DF2 its top was over 0.1 eV lower (about 14% of a typical barrier) in 24, and that much higher in 11. Only 10 of the lower ones were converged saddles that lead to the products, and those were at most 0.5 eV lower.", "As a test of the program alone, VASP made r²SCAN+rVV10 single points on the same structures for 1099 steps of smaller fragments without spin. Its barriers differed from our DFT code's by a mean 0.004 eV (0.6% of their mean size), and by at most 0.03."], "outcome": "On the lowest proposed path DFT couldn't converge this step's saddle, so the barrier is only an estimate, which may be too high or too low. The top is no stationary point: DFT relaxed it with its reacting coordinates held where PET-MAD's path was highest, and with springs on any other bond within the adsorbate that was about to part. ", "in_rev-vdW-DF2": {"apart": {"Al(CH3)3Cl*": "Al to 4 Co; C to 3 Co (×2); H to 1 Co (×2); Cl to 1 Co", "CoCl*": "Co to 3 Co", "Co(CH3)Cl*": "Co to 4 Co; C to 1 Co; Cl to 1 Co"}, "at_the_top": {"bonds_to_the_slab_Å": {"Al1–Co(s)": [2.39, 2.53, 2.65], "C2–Co(s)": [1.94, 2.07], "H4–Co(s)": [1.59], "C10–Co(s)": [2.1, 2.29], "H12–Co(s)": [1.83], "Co15–Co(s)": [2.28, 2.3, 2.5], "Cl16–Co(s)": [2.31]}, "own_bonds_Å": {"C2–H4": 1.29, "C2–H5": 1.15, "Al1–C6": 1.98, "Al1–C10": 2.35, "C10–H12": 1.15, "Al1–Cl14": 2.26, "Al1–Co15": 2.94, "C2–Co15": 2.29, "Cl14–Co15": 2.4, "Co15–Cl16": 2.25}, "bader_charge_e": -0.33, "bader_charges_e": {"Al1": 2.05, "C2": -0.47, "C6": -0.7, "Cl14": -0.74, "Co15": 0.46, "Cl16": -0.53}, "work_function_eV": {"clean": 5.21, "with_it": 4.87}, "d_band_centre_of_the_bonded_atoms_when_clean_eV": -1.39, "moment_of_the_cell_μB": {"clean": 106.89, "with_it": 106.61}, "largest_move_of_a_slab_atom_Å": 0.21, "wavenumbers_cm-1": "252i 34 54 64 82 86 89 107 125 132 143 156 162 181 211 216 240 253 283 292 356 362 374 516 591 621 644 657 717 756 1049 1161 1202 1264 1303 1326 1376 1383 1434 1751 2427 2474 2787 2913 2946 2991 2995 2997", "structure_Å": "Al1 0.00 0.00 2.15; C2 -2.10 -2.23 1.64; H3 -1.51 -2.40 2.54; H4 -2.05 -3.50 1.42; H5 -3.17 -2.00 1.97; C6 1.45 -0.90 3.16; H7 2.41 -0.95 2.63; H8 1.60 -0.36 4.11; H9 1.14 -1.93 3.40; C10 0.43 2.30 1.90; H11 -0.49 2.67 2.39; H12 1.08 3.24 1.83; H13 1.04 1.82 2.71; Cl14 -1.56 0.34 3.75; Co15 -2.92 -0.10 1.82; Cl16 -4.73 1.08 2.43; Co(s) -1.25 -1.01 0.19; Co(s) 1.20 -0.95 -0.02; Co(s) 0.00 1.27 0.12; Co(s) -2.52 -3.11 -0.04; Co(s) 1.20 3.34 0.01; Co(s) -2.45 1.20 -0.02; Co(s) -3.83 -1.01 -0.07; Co(s) -4.97 1.20 0.14"}}, "notes": ["Al(CH3)2Cl* has no energy, as it relaxed to Al(CH3)2* + Cl*."], "run_times": ["a search for a fragment's poses with the learned potential PET-MAD (78 atoms): 826 s on 16 vCPUs (Intel Xeon).", "a search for a step's saddles with the learned potential PET-MAD, 2 runs (80 atoms): 3,304 to 4,169 s each on 16 vCPUs (AMD EPYC).", "rev-vdW-DF2 search for a saddle and its ends in our DFT code, with the learned potential PET-MAD choosing the steps, 3 runs (80 atoms): 2,346 to 20,730 s each on 16 vCPUs (AMD EPYC, Intel Xeon).", "rev-vdW-DF2 relaxation of a slab in our DFT code (64 atoms): 82 s on 16 vCPUs (Intel Xeon).", "rev-vdW-DF2 single point on a slab in our DFT code, with a search for lower electronic states, 3 runs (64 to 80 atoms): 138 to 294 s each on 16 vCPUs (Intel Xeon).", "r²SCAN+rVV10 single point on a slab in our DFT code, with a search for lower electronic states, 2 runs (64 to 80 atoms): 241 to 1,188 s each on 16 vCPUs (AMD EPYC, Intel Xeon).", "optB88-vdW single point on a slab in our DFT code, with a search for lower electronic states, 2 runs (64 to 80 atoms): 234 to 277 s each on 16 vCPUs (Intel Xeon).", "RPBE single point on a slab in our DFT code, with a search for lower electronic states, 2 runs (64 to 80 atoms): 124 to 215 s each on 16 vCPUs (AMD EPYC, Intel Xeon).", "searches for saddles and their ends with a learned potential, and not DFT (80 atoms): 30 s on one shared H100.", "rev-vdW-DF2 relaxation of a held top in our DFT code, with the learned potential PET-MAD choosing the steps (80 atoms): 206 s on 16 vCPUs (Intel Xeon).", "rev-vdW-DF2 force constants of an adsorbate by finite differences in our DFT code, 3 runs (80 atoms): 573 to 1,253 s each on 16 vCPUs (AMD EPYC, Intel Xeon)."]}